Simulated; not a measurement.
{"formula": "WMnRh2", "space_group": "I4/mmm", "property": "relaxed structure and formation energy", "method": {"name": "r²SCAN", "program": "dft", "known_error": "On magnetic metals in our tests, it missed measured formation enthalpies by 0.08 eV per atom and volumes by 2% on average. Its competing phases and elements may have used any of our builds. Put on one zero, their energies agreed within 0.13 meV per atom in nine of ten, but about one magnetic run in fifty ended in another state."}, "notes": ["A learned potential took the relaxation's first steps, and DFT finished it. No distortion of lower symmetry was looked for, except any that an order of spins or orbitals brings, so the crystal may be unstable against one.", "The values with spin–orbit coupling rest on a further run, with no atom moved and the spins started along c. All the others leave it out.", "The hull is built from a list of measured and predicted phases of these elements, in the same method. Most of those were relaxed by a learned potential and then loosely by DFT, which in a few left the potential's cell as it was.", "In our tests the cohesive energies of 22 transition metals missed by 0.4 eV per atom on average, and a compound carries its elements' errors in proportion.", "The states at the Fermi level are averaged over about 0.1 eV.", "The formation energy is relative to bcc W, antiferromagnetic δ-Mn (lower in r²SCAN than its usual form) and fcc Rh.", "Our list of phases has no other structure of this formula, so none was compared.", "r²SCAN can give a metal moments that are too large, or that the real one lacks, and can choose the wrong order."], "structure": {"cell": {"a": 3.907, "c": 7.39}, "sites": [["W", "2a", 0, 0, 0], ["Mn", "2b", 0, 0, 0.5], ["Rh", "4d", 0, 0.5, 0.25]], "relaxed_in": "r²SCAN", "before_relaxation": {"source": "a calculated one from the Alexandria database", "space_group": "I4/mmm", "cell": {"a": 3.882, "c": 7.549}, "sites": [["W", "2a", 0, 0, 0], ["Mn", "2b", 0, 0, 0.5], ["Rh", "4d", 0, 0.5, 0.25]]}}, "values": {"formation_energy_eV_per_atom": -0.239, "energy_above_hull_meV_per_atom": 70, "cohesive_energy_eV_per_atom": 5.76, "band_gap_eV": 0.0, "states_at_fermi_level_per_eV_per_atom": 0.51, "unenhanced_sommerfeld_coefficient_mJ_per_K2_per_mol_of_atoms": 1.2, "density_g_per_cm3": 13.09, "volume_Å3_per_atom": 14.1, "magnetic_order": "antiferromagnetic", "kind_of_order_is_decided_in_this_method": true, "net_moment_μB_per_formula_unit": 0.0, "formation_energy_with_spin_orbit_eV_per_atom": -0.234, "band_gap_with_spin_orbit_eV": 0.0, "states_at_fermi_level_with_spin_orbit_per_eV_per_atom": 0.49, "dimensions_of_bonding": 3, "is_polar": false, "nearest_neighbours_Å": {"Mn–Rh": 2.69, "W–Rh": 2.69}, "neighbours": {"W": "8 Rh at 2.69 Å and 4 Mn at 2.76 Å [cuboctahedron]", "Mn": "8 Rh at 2.69 Å and 4 W at 2.76 Å [cuboctahedron]", "Rh": "4 W at 2.69 Å, 4 Mn at 2.69 Å and 4 Rh at 2.76 Å [cuboctahedron]"}, "shortest_distances_of_other_pairs_Å": {"W–W": 3.91, "Mn–Mn": 3.91}, "lowest_mixture_of_other_formulas": [{"formula": "MnRh", "space_group": "Pm-3m", "share_of_atoms": 0.5, "formation_energy_eV_per_atom": -0.42, "structure_is_from": "the Materials Project"}, {"formula": "WRh2", "space_group": "Pnma", "share_of_atoms": 0.375, "formation_energy_eV_per_atom": -0.264, "structure_is_from": "Alexandria"}, {"formula": "W", "share_of_atoms": 0.125}], "energy_above_that_mixture_meV_per_atom": 70}, "run_times": {"relaxation_and_ground_state": ["The learned potential PET-OMat, first guess at the structure, which DFT may not use (4 atoms): 12 s on 4 vCPUs (AMD EPYC).", "r²SCAN single point, 8 runs (spin-polarised): from 6 s (4 atoms, 147 k-points) to 31 s (8 atoms, 300 k-points, light settings) on 4 vCPUs (Intel Xeon), summing to 1.9 min.", "r²SCAN single point, 3 runs (spin-polarised): from 22 s (16 atoms, 256 k-points, light settings) to 47 s (16 atoms, 972 k-points) on 16 vCPUs (Intel Xeon), summing to 1.9 min.", "r²SCAN relaxation (4 atoms, 800 k-points, spin-polarised, 6 steps): 19 s on 4 vCPUs (Intel Xeon).", "r²SCAN relaxation, 4 runs (spin-polarised): from 8 s (4 atoms, 3,888 k-points, 4 steps) to 47 s (16 atoms, 192 k-points, 5 steps) on 16 vCPUs, summing to 1.7 min.", "r²SCAN single point (4 atoms, 600 k-points, spin-polarised, light settings): 16 s on 4 vCPUs (Intel Xeon).", "r²SCAN single point with band energies (16 atoms, 972 k-points, bands at 99 k-points, spin-polarised): 23 s on 16 vCPUs (AMD EPYC).", "r²SCAN single point with density of states (16 atoms, 147 k-points, 1,176-point k-mesh for the density of states, spin-polarised): 23 s on 16 vCPUs (Intel Xeon).", "r²SCAN+SOC single point with density of states (16 atoms, 147 k-points, 1,176-point k-mesh for the density of states): 1.8 min on 16 vCPUs (Intel Xeon).", "Together these used 1.8 vCPU-hours."]}}